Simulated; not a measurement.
{"formula": "Rb3Ho3US8", "space_group": "R-3m", "property": "effective masses", "method": {"name": "r²SCAN+rVV10 without spin–orbit coupling or phonons, as the bare bands' conductivity masses, averaged over each edge's carriers at 300 K", "program": "Our DFT code and BoltzTraP2 26.3.1"}, "notes": ["A carrier's mass is the harmonic mean over directions.", "The distance to the next band is the least at one k-point, among the states within 0.1 eV of the edge.", "The masses are averaged over magnetic domains.", "Real 4f levels, which are left out, can lie within the gap, and then take the place of a band edge.", "The moments are held in their order, which a real crystal may have lost at 300 K. Another order, even of nearly the same energy, can halve or double a heavy mass.", "Values are capped at 50 mₑ. A heavier mass is only rough, and the interpolation's noise can make it far too light.", "In reality an actinide's 5f bands are much changed by spin–orbit coupling and by correlation, which are left out, so the figures for any edge that is made of them are only a rough guide.", "The remaining notes are on the crystal's structure and ground state.", "Ho is calculated as trivalent, with its 4f electrons held in the core, so their moment and levels are left out. Its PAW file is pslibrary's, regenerated with an added f projector that was set by agreement with VASP.", "A partly filled 5f shell has several states in r²SCAN, and a calculation can end in one that is up to 0.1 eV per atom above the lowest, with another gap and another ranking of the magnetic orders.", "The ground state's moments on uranium are the spins alone, without the orbital moments that spin–orbit coupling brings. The real moments on uranium, and their order, may be quite different, or they may vanish.", "r²SCAN puts the filled 5f levels of uranium too high and the empty ones too low, so the real gap may be much wider than r²SCAN's.", "r²SCAN+rVV10 can choose the wrong magnetic order, or give one to a crystal that really has none."], "caution": "Some of these results are doubtful; see the notes after them.", "structure": {"cell": {"a": 7.985, "c": 23.14}, "sites": [["Rb", "9d", 0.5, 0, 0.5], ["Ho", "9e", 0.5, 0, 0], ["U", "3a", 0, 0, 0], ["S", "6c", 0, 0, 0.2699], ["S", "18h", 0.1659, 0.8341, 0.0634]], "relaxed_in": "r²SCAN+rVV10", "starting_structure": "a calculated one from the Alexandria database"}, "values": {"electron_mass_mₑ": 4.7, "electron_masses_by_direction_mₑ": {"in the ab plane": 3.2, "along c": "over 50"}, "electron_density_of_states_mass_mₑ": 6.7, "effective_density_of_conduction_states_at_300_K_per_cm3": 4.4e+20, "distance_to_the_next_conduction_band_of_its_spin_eV": 0.03, "hole_mass_mₑ": 15, "hole_masses_by_direction_mₑ": {"in the ab plane": 10, "along c": "over 50"}, "hole_density_of_states_mass_mₑ": 7.7, "effective_density_of_valence_states_at_300_K_per_cm3": 5.4e+20, "distance_to_the_next_valence_band_of_its_spin_eV": 0.06}, "ground_state": {"method": "r²SCAN+rVV10", "program": "our DFT code", "energy_above_hull_meV_per_atom": 9, "magnetic_order_without_4f_moments": "antiferromagnetic"}, "notes_on_the_results": {"notes": ["Electrons: 3.17 mₑ in the ab plane and 280 along c, with a harmonic mean of 4.72. Their density-of-states mass, with all bands and valleys, is 6.71 mₑ. At the edge's own wavevector, the next band of its spin lies 0.09 eV higher. Among the states within 0.1 eV of the edge, that vertical distance falls to about 0.03 eV.", "Holes: 10.1 mₑ in the ab plane and 390 along c, with a harmonic mean of 14.9. Their density-of-states mass, with all bands and valleys, is 7.75 mₑ. At the edge's own wavevector, the next band of its spin lies 0.18 eV lower. Among the states within 0.1 eV of the edge, that vertical distance falls to about 0.06 eV.", "HSE06 puts a band edge in another valley, so the masses may differ from these.", "The gap of these bands, 0.80 eV, is well under HSE06's, 2.75, so their edges may be other states than the real ones, or have other shapes.", "The magnetic cell is twice as large as the crystal's primitive cell. That folds the bands, so the next band can be the same one, brought from another wavevector."], "on_the_method": {"known_error": "We have no test on magnets or on bands as narrow as its electrons' and holes', whose masses depend strongly on the functional, and whose real carriers often hop as small polarons."}}, "run_times": {"this_property": ["Our DFT code, r²SCAN+rVV10 single point with band energies, 5 runs (30 atoms, 48 k-points, spin-polarised): from 1.9 min (bands at 22 k-points) to 5.8 min (bands at 320 k-points) on 16 vCPUs (Intel Xeon), summing to 19 min.", "BoltzTraP2, band interpolation and Boltzmann transport (30 atoms, 8 bands, 403 irreducible k-points): 4 s on 4 vCPUs (AMD EPYC).", "Together these used 5.1 vCPU-hours."]}}